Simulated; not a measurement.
{"formula": "AsO2", "space_group": "Pc", "property": "refractive index and optical absorption", "method": {"name": "r²SCAN+rVV10 by independent particles, moved to HSE06's gap, without excitons, local fields, phonons or spin–orbit coupling", "program": "dft", "known_error": "In our tests on 54 crystals with direct gaps over 1.2 eV, it missed the refractive index measured below the gap by 3% on average, while Abbe numbers were about a quarter too high, and absorption near the edge was often only half the measured."}, "notes": ["Local fields would lower the index and the absorption most for light polarised perpendicular to its layers. In our tests on four layered semiconductors, that index less the one within the layers was 0.2 to 0.6 too high, so a large birefringence may be half the real one, and a small one many times too small or of the wrong sign.", "Coordinates of k are in the reciprocal axes of the conventional cell.", "The remaining notes are on the crystal's structure and ground state.", "The gap in r²SCAN+rVV10 is typically 20 to 30% too narrow, by our tests."], "values": {"refractive_index_at_long_wavelengths": 1.88, "electronic_permittivity": 3.54, "refractive_index_at_589_nm": 1.92, "refractive_index_at_589_nm_by_polarisation": {"at 42° from c": 1.89, "along b": 1.92, "at 13° from a": 1.94}, "birefringence_at_long_wavelengths": 0.045, "birefringence_at_589_nm": 0.05, "abbe_number": 34, "onset_of_direct_absorption_at_1_per_μm_eV": 5.16, "onset_above_band_gap_eV": 0.2, "onset_of_direct_absorption_at_10_per_μm_eV": 5.4, "direct_absorption_at_589_nm_per_μm": 0, "efficiency_of_an_ideal_solar_cell_0.5_μm_thick_by_direct_absorption_percent": 0.0}, "structure": {"cell": {"a": 4.765, "b": 4.883, "c": 8.23, "beta": 119.64}, "sites": [["As", "2a", 0, 0.0832, 0], ["As", "2a", 0.4096, 0.3477, 0.4203], ["O", "2a", 0.0105, 0.3016, 0.8523], ["O", "2a", 0.066, 0.2445, 0.2018], ["O", "2a", 0.2512, 0.1987, 0.5599], ["O", "2a", 0.6165, 0.0284, 0.4163]], "relaxed_in": "r²SCAN+rVV10", "starting_structure": "a calculated one from the Alexandria database"}, "ground_state": {"method": "r²SCAN+rVV10", "program": "dft", "energy_above_hull_meV_per_atom": 50, "magnetic_order": "none"}, "notes_on_the_results": {"notes": ["Every transition is moved up by 1.07 eV, which makes the least direct gap 5.15 eV, as in HSE06. The band gap in HSE06 is 4.96 eV, and without phonons nothing is absorbed between the two.", "The transition across r²SCAN+rVV10's least direct gap, at a point near k = (0.48, 0.12, 0.02), is weak: its Kane energy 2|p|²/m is 0.53 eV, as a mean over polarisations. The first transition at that point whose mean Kane energy is 1 eV or more lies 2.06 eV higher.", "Some polarisation reaches 1 per μm at 5.15 eV, and at 5.35 eV all of them do, a spread of 0.19 eV. The first polarisation lies at 10° from a and the last along b, 90° apart.", "Up to 12 eV, the mean ε₂, smoothed by 0.1 eV, has peaks of 4.5 at 7.3 eV, 3.8 at 8.8 eV and 3.4 at 10.4 eV.", "The onsets share the error of HSE06's gap. In our tests on crystals other than halides to which it gave 4 to 6 eV, HSE06 missed 14 measured band gaps by 0.4 eV on average, nearly always too narrow, and 28 edges of absorption by as much, either way.", "The remaining notes are on the crystal's structure and ground state.", "The crystal lies 50 meV per atom above another structure of this formula, a measured one (COD 9007637) in space group Pnma."]}, "run_times": {"this_property": ["HSE06 single point with band energies (12 atoms, 36 k-points, bands at 9 k-points): 14 s on 16 vCPUs (AMD EPYC).", "r²SCAN+rVV10 single point with independent-particle optics (12 atoms, 96 k-points, 48-point k-mesh for the optics, 91 bands, k·p interpolation between the k-points): 31 s on 4 vCPUs (AMD EPYC).", "r²SCAN+rVV10 single point with independent-particle optics (12 atoms, 96 k-points, 1 k-point for the optics, 22 empty bands): 30 s on 4 vCPUs (AMD EPYC).", "Together these used 7.8 vCPU-minutes."]}}